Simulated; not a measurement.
{"formula": "Mg(OH)2", "space_group": "P-3m1", "property": "vacancy", "of": {"defect": "O vacancy", "charge": 0}, "method": {"name": "r²SCAN+rVV10 supercell, relaxed in a fixed cell", "program": "dft", "known_error": "In 25 pure metals the vacancy's energy was 0.3 eV from the measured one on average and up to 1.1 eV off, and O's in twelve oxides 0.8 eV and up to 1.9; no alloy or metallic compound was checked, and of magnetic compounds only two oxides, whose O vacancies were 0.3 and 0.9 eV too high."}, "notes": ["It is in a supercell of 120 atoms that repeats every 10.9 Å.", "In the compound the chemical potential of O is at most its element's, and wherever it is lower, the vacancy costs less by as much.", "Only the neutral defect was calculated, though in a crystal with a gap a charged one may cost less.", "The remaining notes are on the crystal's structure and ground state.", "The gap in r²SCAN+rVV10 is typically 20 to 30% too narrow, by our tests."], "caution": "The crystal's structure or ground state is in some doubt; see the notes after the results.", "values": {"formation_energy_with_its_atom_put_in_its_element_eV": 4.28, "the_same_with_no_atom_moved_eV": 5.96, "element_as": "O₂ molecules", "change_of_net_moment_muB": 0.0}, "structure": {"cell": {"a": 3.134, "c": 4.612}, "sites": [["Mg", "1a", 0, 0, 0], ["O", "2d", "1/3", "2/3", 0.2249], ["H", "2d", "1/3", "2/3", 0.4333]], "relaxed_in": "r²SCAN+rVV10", "starting_structure": "a measured one from the Crystallography Open Database"}, "ground_state": {"method": "r²SCAN+rVV10", "program": "dft", "energy_above_hull_meV_per_atom": 0, "magnetic_order": "none"}, "notes_on_the_results": {"notes": ["Relaxing moves the nearest atom, H, by 0.95 Å inwards. The distances that shorten by 0.4 Å or more, to under 3.6 Å, are 3 H–Mg from 2.70 to 2.13 Å, 3 H–O from 3.53 to 2.75 Å, 3 H–H from 3.13 to 2.56 Å and 3 H–H from 4.39 to 3.53 Å.", "The crystal's gap in r²SCAN+rVV10 is 5.25 eV, and the vacancy leaves no level deep in it, and no free electrons or holes. Its filled levels lie up to about 0.3 eV above the valence band, so any electrons that it frees lie there or lower.", "A learned potential (PET-OMat) gave DFT its first guess, and found no other low minimum by pushing the atoms around this vacancy. From the undistorted crystal, DFT reached the same energy.", "The remaining notes are on the crystal's structure and ground state.", "Learned potentials relaxed some other structures of this formula and put them higher, and DFT didn't calculate them, so one may still be lower."]}, "run_times": {"this_property": ["The learned potential PET-OMat, relaxations of a supercell with a vacancy (119 atoms, 1 defect position): 5.8 min on 16 vCPUs (AMD EPYC).", "r²SCAN+rVV10 relaxation in a fixed cell, 3 runs (9 k-points): from 21 s (119 atoms, 4 steps) to 29 s (119 atoms, 9 steps) on 16 vCPUs (AMD EPYC), summing to 74 s.", "r²SCAN+rVV10 single point, 6 runs (119 atoms): from 14 s (9 k-points) to 23 s (9 k-points, spin-polarised) on 16 vCPUs (AMD EPYC), summing to 1.8 min.", "r²SCAN+rVV10 single point, 2 runs (5 atoms): 4 s (384 k-points) and 4 s (6×6×6 k-mesh) on 4 vCPUs (AMD EPYC).", "Together these used 2.4 vCPU-hours.", "Its runs, timed or not, include those on the perfect crystal, but not any shared ones behind its element's energy."]}}